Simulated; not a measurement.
{"formula": "HoGa3", "space_group": "R-3m", "property": "electric field gradients and quadrupole couplings", "method": {"name": "r²SCAN", "program": "our DFT code", "known_error": "In our tests on 74 crystals, 83 quadrupole couplings of various elements lay typically 10% from the measured ones, and within 25% four times in five, though small ones can be far off."}, "notes": ["The gradients are for atoms at rest. Vzz is the tensor's principal value of largest size. A coupling is the size of eQVzz/h, for the isotope's tabulated quadrupole moment Q (Stone, IAEA, INDC(NDS)-0833, 2021). A site's number counts its element's sites in the structure's order.", "In our tests on five metals of lanthanides with 4f in the core, each relaxed in both codes, our DFT code's and VASP's gradients at atoms other than the lanthanide and Pt differed by up to a quarter, and small ones and their asymmetries by more.", "Any hyperfine field from the 4f moments of Ho is left out.", "The remaining notes are on the crystal's structure and ground state.", "Ho is calculated as trivalent, with its 4f electrons held in the core, so their moment and levels are left out. Its PAW file is pslibrary's, regenerated with an added f projector that was set by agreement with VASP."], "caution": "Some of these results are doubtful; see the notes after them.", "values": {"sites": {"Ho1": {"Vzz_1e21_V_per_m2": null}, "Ho2": {"Vzz_1e21_V_per_m2": null}, "Ho3": {"Vzz_1e21_V_per_m2": null}, "Ga1": {"Vzz_1e21_V_per_m2": 6.63, "asymmetry": 0.35, "Vzz_axis": "at 45° to its shortest bond (to Ga)", "isotope": "69Ga", "quadrupole_coupling_size_MHz": 27.4, "highest_NQR_line_MHz": 14.0}, "Ga2": {"Vzz_1e21_V_per_m2": 3.57, "asymmetry": 0.05, "Vzz_axis": "along c", "isotope": "69Ga", "quadrupole_coupling_size_MHz": 14.7, "highest_NQR_line_MHz": 7.37}, "Ga3": {"Vzz_1e21_V_per_m2": 6.82, "asymmetry": 0.22, "Vzz_axis": "at 47° to its shortest bond (to Ga)", "isotope": "69Ga", "quadrupole_coupling_size_MHz": 28.2, "highest_NQR_line_MHz": 14.2}}}, "structure": {"cell": {"a": 6.088, "c": 34.95}, "sites": [["Ho", "3a", 0, 0, 0], ["Ho", "6c", 0, 0, 0.1292], ["Ho", "6c", 0, 0, 0.4005], ["Ga", "9e", 0.5, 0, 0], ["Ga", "18h", 0.1452, 0.8548, 0.7327], ["Ga", "18h", 0.1639, 0.8361, 0.1989]], "relaxed_in": "r²SCAN", "starting_structure": "a calculated one from the Materials Project"}, "ground_state": {"method": "r²SCAN", "program": "our DFT code", "energy_above_hull_meV_per_atom": 12, "magnetic_order_without_4f_moments": "none"}, "notes_on_the_results": {"notes": ["In 10²¹ V/m², Vzz comes out as +7.04 (asymmetry 0.00) at Ho1, +0.23 (asymmetry 0.00) at Ho2 and −6.11 (asymmetry 0.00) at Ho3. That isn't given as a value, since the 4f electrons are frozen as a round shell, which leaves out their own gradient.", "By Löwdin's projections, Ga1's p orbital along the axis of Vzz holds 0.57 electrons, and the two across it 0.73 each on average; Ga2's p orbital along the axis of Vzz holds 0.64 electrons, and the two across it 0.71 each on average; Ga3's p orbital along the axis of Vzz holds 0.56 electrons, and the two across it 0.72 each on average. These counts move charge from anions to cations, so they compare only between sites with like neighbours, and to about 0.03 electron. In our tests an imbalance of under 0.2 electron followed the gradient poorly.", "The remaining notes are on the crystal's structure and ground state.", "The crystal lies 12 meV per atom above another structure of this formula, one from the Materials Project in space group P6_3/mmc."]}, "run_times": {"this_property": ["Our DFT code, r²SCAN single point with electric field gradients, 2 runs (20 atoms): 13 s (578 k-points) and 22 s (256 k-points) on 16 vCPUs.", "Our DFT code, r²SCAN single point (20 atoms, 256 k-points): 15 s on 16 vCPUs (AMD EPYC).", "Together these used 13 vCPU-minutes."]}}